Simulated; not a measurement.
{"formula": "Li2O", "space_group": "Pnma", "property": "point defect", "of": {"defect": "C on O's site"}, "method": {"name": "HSE06 supercell at one k-point, with the atoms held where r²SCAN left them after a search in PBEsol, and corrected for its size", "program": "VASP 6.6.1, with our DFT code for the band gap and the permittivities, and pydefect 0.10.1 for the correction", "known_error": "Only two deep acceptors' levels were checked, which were 0.06 and 0.13 eV deeper than measured."}, "notes": ["Charges from +4 to −2 were calculated, in a supercell of 96 atoms whose images lie 9.9 Å apart. There, at one mean-value k-point, away from Γ, VASP relaxed 26 defect structures with PBEsol, and then, with r²SCAN, the best at each charge that the defect held. A relaxation stops, often at its first step in the second functional, once it is predicted to gain under 4 meV more in the first or 8 meV in the second, and that gain is counted. One that runs out of steps may have up to 50 meV left. The size correction (after Kumagai and Oba) uses a static permittivity of 11.6 to 14.8 by axis.", "The remaining notes are on the crystal's structure and ground state.", "The gap in r²SCAN is typically 20 to 30% too narrow, by our tests."], "caution": "Some of these results are doubtful; see the notes after them.", "structure": {"cell": {"a": 5.054, "b": 3.089, "c": 5.813}, "sites": [["Li", "4c", 0.011, 0.25, 0.159], ["Li", "4c", 0.141, 0.25, 0.5799], ["O", "4c", 0.2541, 0.25, 0.9005]], "relaxed_in": "r²SCAN", "starting_structure": "a calculated one from the Materials Cloud three-dimensional crystals database, as copied in the data set Massive Atomic Diversity"}, "values": {"host_band_gap_eV": 7.49, "stable_charges": [4, 2, 0, -1, -2], "further_charges_may_be_stable": true, "transition_levels": [{"charges": "+4/+2", "above_valence_band_eV": 1.8, "below_conduction_band_eV": 5.69}, {"charges": "+2/0", "above_valence_band_eV": 2.39, "below_conduction_band_eV": 5.1}, {"charges": "0/-1", "above_valence_band_eV": 3.6, "below_conduction_band_eV": 3.89}, {"charges": "-1/-2", "above_valence_band_eV": 4.73, "below_conduction_band_eV": 2.76}]}, "ground_state": {"method": "r²SCAN", "program": "our DFT code", "energy_above_hull_meV_per_atom": 89, "magnetic_order": "none"}, "notes_on_the_results": {"notes": ["VASP then ran HSE06 on seven of the defect's structures and on the perfect cell, with the atoms held. Those are the states that were stable in r²SCAN or might become so, and the hybrid hasn't tested any other charge. The valence-band top is the perfect cell's highest level, moved by r²SCAN's step from its k-point to the true top, and the gap of 7.5 eV is HSE06's by our DFT code.", "As the Fermi level rises through the gap, the defect's charge goes from +4 to +2, then 0, then −1, then −2. (+4/+2) lies 1.80 eV above the valence-band top and 5.69 eV below the conduction-band bottom. It takes more than one electron at once (negative U), and there the charge +3 lies 0.51 eV higher. (+2/0) lies 2.39 eV above the valence-band top and 5.10 eV below the conduction-band bottom. It takes more than one electron at once (negative U), and there the charge +1 lies 0.49 eV higher. (0/−1) lies 3.60 eV above the valence-band top and 3.89 eV below the conduction-band bottom. (−1/−2) lies 4.73 eV above the valence-band top and 2.76 eV below the conduction-band bottom.", "Counting from the valence-band top, the study from r²SCAN's energies, in the same gap, has (+4/+2) at 1.63 eV; (+2/0) at 2.32 eV; (0/−1) at 3.73 eV; (−1/−2) at 4.93 eV.", "At a charge of −2, it has 9 Li at 1.96 to 2.16 Å, where O had 7 Li at 1.94 to 2.07 Å. At a charge of −1, with one unpaired electron and 59% of the atoms' spin on one C, it has 9 Li at 2.01 to 2.20 Å, where O had 8 Li at 1.94 to 2.40 Å. At a charge of 0, with two unpaired electrons and 65% of the atoms' spin on one C, it has 9 Li at 2.05 to 2.30 Å, where O had 9 Li at 1.94 to 2.40 Å. At a charge of +2, with two unpaired electrons and 57% of the atoms' spin on one C, it has 1 O at 1.37 Å and 4 Li at 2.06 to 2.15 Å, where O had 7 Li at 1.94 to 2.07 Å (of which 3 Li are now 2.35 to 2.49 Å away), and lies 0.4 Å off the site, and one O atom has moved 1.3 Å towards the defect's site. At a charge of +4, it has 3 O at 1.50 Å and 3 Li at 1.89 to 2.12 Å, where O had 7 Li at 1.94 to 2.07 Å (of which 4 Li are now 2.89 to 3.68 Å away), and lies 1.6 Å off the site, and one Li atom has moved 1.5 Å away from the defect's site.", "At a charge of +4, HSE06 leaves a force of 0.7 eV/Å, net of any in the perfect cell, on an atom, so that state might gain up to some tenths of an eV by relaxing.", "At a charge of +4 at least one starting structure didn't settle, or rearranged the whole cell, and is left out.", "No charge more positive than +4 was calculated, though it may reach one, so a level may be missing. Each charge's spin was chosen at a k-point that splits degenerate levels, and in PBEsol unless another came close there, so a higher one may be the true one. Only the nearest neighbours are listed, so longer bonds may be left out.", "HSE06 often makes so wide a gap too narrow, by a few tenths of an eV or, in the widest, by over 2 eV, so levels may lie further from one edge or both than is given, and one just inside the true gap may be missed.", "The remaining notes are on the crystal's structure and ground state.", "The crystal lies 89 meV per atom above another structure of this formula, a measured one (COD 4121514) in space group Fm-3m."]}, "run_times": {"this_property": ["Our DFT code, r²SCAN single point (12 atoms, 108 k-points): 5 s on 4 vCPUs (AMD EPYC).", "Our DFT code, HSE06 single point (12 atoms, 72 k-points): 8 s on 16 vCPUs (AMD EPYC).", "Our DFT code, r²SCAN single point with band energies (12 atoms, 250 k-points, bands at 4 k-points): 6 s on 4 vCPUs (AMD EPYC).", "Our DFT code, r²SCAN DFPT Γ-point phonons, permittivity and Born charges with their ground state (12 atoms, 108 k-points, further k-points of its own for the field's response): 8 s on 16 vCPUs (AMD EPYC).", "pydefect, finite-size charge corrections, 33 runs: 2 to 4 s each on 4 vCPUs, summing to 77 s.", "Its runs, timed or not, include those on the perfect crystal, and the semilocal search for the defect's structures."]}}